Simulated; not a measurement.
{"formula": "C10H8N6Se2Zn", "space_group": "Cmce", "property": "point defect", "of": {"defect": "O on N's site", "site": ["N", "8f", 0, 0.1021, 0.86]}, "method": {"name": "HSE06 supercell at one k-point, with the atoms held where r²SCAN+rVV10 left them after a search in PBEsol, and corrected for its size", "program": "VASP 6.6.1, with our DFT code for the band gap and the permittivities, and pydefect 0.10.1 for the correction"}, "notes": ["Charges from +1 to −1 were calculated, in a supercell of 108 atoms whose images lie 9.4 Å apart. There, at one mean-value k-point, away from Γ, VASP relaxed twelve defect structures with PBEsol, and then, with r²SCAN+rVV10, the best at each charge that the defect held. A relaxation stops, often at its first step in the second functional, once it is predicted to gain under 4 meV more in the first or 8 meV in the second, and that gain is counted. One that runs out of steps may have up to 50 meV left. The size correction (after Kumagai and Oba) uses a static permittivity of 3.9 to 5.6 by axis. Of two sites it is on the one that is lowest at a charge of +1, by 1.11 eV in PBEsol. Its other charges were started only there, and on another site its levels may differ.", "Only the nearest neighbours are listed, so longer bonds may be left out.", "The remaining notes are on the crystal's structure and ground state.", "The gap in r²SCAN+rVV10 is typically 20 to 30% too narrow, by our tests."], "caution": "Some of these results are doubtful; see the notes after them.", "values": {"host_band_gap_eV": 3.03, "stable_charges": [1, 0], "transition_levels": [{"charges": "+1/0", "above_valence_band_eV": 2.25, "below_conduction_band_eV": 0.79}]}, "structure": {"cell": {"a": 9.405, "b": 15.651, "c": 8.78}, "sites": [["Zn", "4a", 0, 0, 0], ["C", "8e", 0.25, 0.0254, 0.25], ["C", "8e", 0.25, 0.1962, 0.25], ["C", "8f", 0, 0.1194, 0.7293], ["C", "16g", 0.1728, 0.15, 0.1445], ["N", "8f", 0, 0.1021, 0.86], ["N", "16g", 0.1672, 0.0645, 0.1482], ["H", "8e", 0.25, 0.2654, 0.25], ["H", "8e", 0.25, 0.4563, 0.25], ["H", "16g", 0.1129, 0.1814, 0.0553], ["Se", "8f", 0, 0.1435, 0.5339]], "relaxed_in": "r²SCAN+rVV10", "starting_structure": "a measured one from the Crystallography Open Database"}, "ground_state": {"method": "r²SCAN+rVV10", "program": "our DFT code", "energy_above_hull_meV_per_atom": 270, "magnetic_order": "none"}, "notes_on_the_results": {"notes": ["VASP then ran HSE06 on three of the defect's structures and on the perfect cell, with the atoms held. Those are the states that were stable in r²SCAN or might become so, and the hybrid hasn't tested any other charge. The valence-band top is the perfect cell's highest level, moved by r²SCAN's step from its k-point to the true top, and the gap of 3.0 eV is HSE06's by our DFT code.", "As the Fermi level rises through the gap, the defect's charge goes from +1 to 0. (+1/0) lies 2.25 eV above the valence-band top and 0.79 eV below the conduction-band bottom. No negative state was found to be stable in the gap (though the crossing (0/−1) lies only 0.46 eV inside the conduction band).", "Counting from the valence-band top, the study from r²SCAN+rVV10's energies, in the same gap, has (+1/0) at 2.10 eV.", "At a charge of +1, it has 1 C at 1.18 Å, where N had 1 C at 1.18 Å. At a charge of 0, with one unpaired electron and 73% of the atoms' spin on one C and one Se, it has 1 C at 1.23 Å, where N had 1 C at 1.18 Å.", "At a charge of −1, HSE06 leaves a force of 0.7 eV/Å, net of any in the perfect cell, on an atom of a localised state that misses being stable by 0.46 eV, so that state might gain up to some tenths of an eV by relaxing.", "HSE06 often makes so wide a gap too narrow, by a few tenths of an eV or, in the widest, by over 2 eV, so levels may lie further from one edge or both than is given, and one just inside the true gap may be missed.", "The remaining notes are on the crystal's structure and ground state.", "Its volume ends 6% smaller and its cell's b ends 6% shorter than in the measured structure from which it began. The calculation leaves out thermal and zero-point expansion."], "on_the_method": {"known_error": "Twenty donors' levels were 0.13 eV from measured ones on average, but the eight deeper than 0.1 eV were 0.3 off and the worst 1.2."}}, "run_times": {"this_property": ["Our DFT code, r²SCAN single point (54 atoms, 16 k-points): 18 s on 4 vCPUs (AMD EPYC).", "Our DFT code, r²SCAN single point (54 atoms, 72 k-points): 13 s on 16 vCPUs (AMD EPYC).", "Our DFT code, r²SCAN single point with band energies, 3 runs (54 atoms): from 12 s (36 k-points, bands at 4 k-points) to 19 s (16 k-points, bands at 59 k-points) on 16 vCPUs (AMD EPYC), summing to 48 s.", "Our DFT code, HSE06 single point with band energies (54 atoms, 3×3×3 k-mesh, bands at 4 k-points): 4.2 min on 32 vCPUs (AMD EPYC).", "Our DFT code, r²SCAN DFPT Γ-point phonons, permittivity and Born charges with their ground state (54 atoms, 3×3×3 k-mesh, further k-points of its own for the field's response): 2.5 min on 16 vCPUs (AMD EPYC).", "pydefect, finite-size charge corrections, 13 runs: 2 to 4 s each on 4 vCPUs (AMD EPYC), summing to 38 s.", "Its runs, timed or not, include those on the perfect crystal, and the semilocal search for the defect's structures."]}}